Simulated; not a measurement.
{"formula": "Gd3Mg3Hg2Zn", "space_group": "P-62m", "property": "Bader charges", "method": {"name": "r²SCAN, with Bader's analysis of the density", "program": "our DFT code", "known_error": "In our tests on over 100 crystals, our DFT code's and VASP's mean charges of an element differed by 0.01 e in the median, and by about 0.3 e at most, in perchlorates, where our DFT code's match a calculation with all the electrons."}, "notes": ["A Bader charge is not an oxidation state: in a salt it's usually smaller, and in an alloy it also counts how the atoms share the space.", "Our own script averages the atoms' charges, and gives any maximum of the density on a bond between two like atoms of a non-metal or metalloid to those atoms.", "Electrons between the atoms, as in an electride, count as an atom's unless the density has a maximum there.", "The values leave out spin–orbit coupling.", "The remaining notes are on the crystal's structure and ground state.", "r²SCAN can choose the wrong magnetic order in a metal."], "caution": "The crystal's structure or ground state is in some doubt; see the notes after the results.", "values": {"mean_charges_e": {"Gd": 1.4, "Mg": 1.25, "Hg": -2.53, "Zn": -2.88}, "mean_basin_volumes_Å3": {"Gd": 21.2, "Mg": 9.7, "Hg": 41.8, "Zn": 43.0}}, "structure": {"cell": {"a": 7.812, "c": 4.145}, "sites": [["Gd", "3f", 0.4099, 0, 0], ["Mg", "3g", 0.7588, 0, 0.5], ["Hg", "2d", "1/3", "2/3", 0.5], ["Zn", "1a", 0, 0, 0]], "relaxed_in": "r²SCAN", "starting_structure": "a calculated one from the Open Quantum Materials Database"}, "ground_state": {"method": "r²SCAN", "program": "our DFT code", "energy_above_hull_meV_per_atom": 0, "magnetic_order": "antiferromagnetic"}, "notes_on_the_results": {"notes": ["The remaining notes are on the crystal's structure and ground state.", "In its magnetic order, a distortion strains the crystal by up to 0.4% and shifts atoms by up to 0.02 Å, which is averaged out in the structure that is given."]}, "run_times": {"this_property": ["Our DFT code, r²SCAN single point with Bader charges (18 atoms, 288 k-points, spin-polarised): 3.1 min on 16 vCPUs (Intel Xeon)."]}}